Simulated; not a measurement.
{"formula": "Sr2Pt3ZnGe4", "space_group": "P-4m2", "property": "optical response and colour of a metal", "method": {"name": "r²SCAN", "program": "dft", "known_error": "In our tests on 21 metals, its reflectance near 633 nm missed the measured one by 4 percentage points in the median, but by 19 to 28 in copper, TiN and AuAl₂, and in an earlier test by 38 in VN."}, "notes": ["The spectrum is that of independent particles, without local fields or spin–orbit coupling. The free electrons' damping isn't calculated, but taken as 0.1 eV. The transitions between bands are smeared by 0.1 eV, and their lifetimes, which would smooth peaks and dips, are left out.", "A reflectance is a flat surface's at normal incidence, and the colour is that of its mirror reflection in daylight. They and ε are means over polarisations. The film is free-standing and has that mean ε, and the sunlight is AM1.5G. The sphere is far smaller than the wavelength, and a value for a range is a mean over photon energy.", "The lowest plasmon is taken as the first energy at which ε₁ rises through zero with an ε₂ under 2, or under 5 if that zero is sharp. The strongest peak of energy loss can lie far higher. Over 8 eV ε₁ often grazes zero, so the plasmon can be many eV wide, and another zero could have counted. Its energy hasn't been tested against measurement."], "structure": {"cell": {"a": 4.39, "c": 10.24}, "sites": [["Sr", "2g", 0, 0.5, 0.2504], ["Pt", "1a", 0, 0, 0], ["Pt", "2g", 0, 0.5, 0.6205], ["Zn", "1b", 0.5, 0.5, 0], ["Ge", "1c", 0.5, 0.5, 0.5], ["Ge", "1d", 0, 0, 0.5], ["Ge", "2g", 0, 0.5, 0.8669]], "relaxed_in": "r²SCAN", "starting_structure": "a calculated one from the Alexandria database"}, "values": {"unscreened_plasma_energy_of_free_electrons_eV": 4.93, "least_unscreened_plasma_energy_over_polarisations_eV": 3.69, "polarisation_of_plasmon_and_onset": "across c", "lowest_plasmon_eV": 13.76, "interband_onset_eV": null, "reflectance_percent": {"450 nm": 52, "550 nm": 50, "633 nm": 58, "650 nm": 58}, "permittivity_at_633_nm": {"ε1": -6.3, "ε2": 14}, "interband_ε2": {"0.5 eV": 67, "0.75 eV": 37, "1 eV": 26, "1.25 eV": 18, "1.5 eV": 17, "2 eV": 13, "3 eV": 7.3, "5 eV": 6.8}, "plasmonic_quality_−ε1/ε2_at_633_nm": 0.44, "colour_CIELAB": {"L*": 78, "a*": 5, "b*": 2, "C*": 5}, "sunlight_absorbed_by_an_opaque_piece_percent": 38, "daylight_through_a_10_nm_film_percent": 36, "width_of_hyperbolic_range_eV": 0.0, "absorption_of_a_small_sphere_in_water_um2_per_um3": {"400 to 700 nm": 26, "700 to 1350 nm": 6.4}, "mean_interband_ε2_from_800_to_2500_nm": 29}, "ground_state": {"method": "r²SCAN", "program": "dft", "energy_above_hull_meV_per_atom": 11, "magnetic_order": "none"}, "notes_on_the_results": {"notes": ["The free electrons' plasma energy is 4.93 eV (5.4 across c and 3.7 along c). The plasmon is given for light polarised across c, where the crystal conducts best. That polarisation's ε₁ first rises through zero at 2.32 eV, but with an ε₂ of 11 that is too damped to count as a plasmon. The lowest zero that is sharp, or has little loss, is the plasmon at 13.76 eV. By axis, the lowest plasmons are: none under 8 eV (a zero at 2.32 eV is too damped) across c and 3.05 eV along c.", "Up to 8 eV, the mean ε₂ of the transitions between bands has a local peak of 7.5 at 5.7 eV. For light polarised across c, the ε₂ of the transitions between bands is already over 1 at 0.3 eV, the lowest energy that is looked at, so no onset is given. A clear window, in which it stays under 1 just above the plasmon, is looked for only where the plasmon lies under 5 eV.", "At 633 nm, depending on the polarisation, it reflects 55% across c and 64% along c, a contrast of 9 points.", "The absorption of a small sphere of it in water has no strong, clear peak between 0.5 and 5 eV, but rises to 53 μm² per μm³ by 5 eV. The sphere's plasmon needs ε₁ near −3.5 and a small ε₂.", "From 3.06 eV to 3.58 eV, ε₁ is negative for one polarisation and positive for another, and that is the widest of several such stretches. But to count as hyperbolic it has to be larger in size than ε₂ in both, and no such range is 0.05 eV wide. Within that stretch it comes nearest at 3.16 eV, where ε is −3.1 + 7.1i across c and 1.6 + 3.7i along c."]}, "run_times": {"this_property": ["r²SCAN single point with independent-particle optics (10 atoms, 294 k-points, 147-point k-mesh for the optics, 157 bands, k·p interpolation between the k-points): 1.9 min on 4 vCPUs (AMD EPYC)."]}}